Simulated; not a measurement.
{"formula": "PuO2Cl2", "space_group": "Pnma", "property": "relaxed structure and formation energy", "method": {"name": "r²SCAN", "program": "dft", "known_error": "On compounds of Pa to Cm in our tests, with or without rVV10, it missed over 50 measured formation enthalpies by 0.07 to 0.08 eV per atom and 147 volumes by 2.2% on average."}, "notes": ["A learned potential took the relaxation's first steps, and DFT finished it. No distortion of lower symmetry was looked for, except any that an order of spins or orbitals brings, so the crystal may be unstable against one.", "The values with spin–orbit coupling rest on a further run, with no atom moved and the spins started along c. All the others leave it out. With Pa to Cm we haven't tested the coupling's effect on the formation energy against measurement, and it can differ much between functionals and between programs.", "The hull is built from a list of measured and predicted phases of these elements, in the same method. Most of those were relaxed by a learned potential and then loosely by DFT, which in a few left the potential's cell as it was.", "In our tests the cohesive energies of Th to Cm missed by up to 1 eV per atom.", "The density takes Pu's mass number as 244.", "A label such as O1 counts that element's sites, in the structure's order.", "The formation energy is relative to distorted δ-Pu (not its usual form, antiferromagnetic in r²SCAN, unlike the real metal), Cl₂ molecules and O₂ molecules.", "Our list of phases has no other structure of this formula, so none was compared.", "A partly filled 5f shell has several states in r²SCAN, and a calculation can end in one that is up to 0.1 eV per atom above the lowest, with another gap and another ranking of the magnetic orders.", "The moments on plutonium are the spins alone, without the orbital moment, which opposes the spin and is usually as large or larger. The real moments on plutonium, and their order, may be quite different, or they may vanish.", "Plutonium has no stable isotope, so this crystal is radioactive.", "r²SCAN can choose the wrong magnetic order, or give one to a crystal that really has none."], "structure": {"cell": {"a": 5.814, "b": 8.433, "c": 8.815}, "sites": [["Pu", "4c", 0.0507, 0.25, 0.0643], ["Cl", "8d", 0.2007, 0.553, 0.1178], ["O", "4c", 0.2619, 0.25, 0.9291], ["O", "4c", 0.3385, 0.25, 0.2923]], "relaxed_in": "r²SCAN", "before_relaxation": {"source": "a guess, made by putting other elements into another crystal's structure, and relaxing or resizing it with learned potentials", "space_group": "Pnma", "cell": {"a": 5.832, "b": 8.413, "c": 8.806}, "sites": [["Pu", "4c", 0.0548, 0.25, 0.0683], ["Cl", "8d", 0.1745, 0.556, 0.1307], ["O", "4c", 0.2908, 0.25, 0.9474], ["O", "4c", 0.319, 0.25, 0.3027]]}}, "values": {"formation_energy_eV_per_atom": -2.219, "energy_above_hull_meV_per_atom": 0, "cohesive_energy_eV_per_atom": 4.52, "band_gap_eV": 1.36, "gap_is_direct": false, "least_direct_gap_eV": 1.38, "density_g_per_cm3": 5.33, "volume_Å3_per_atom": 21.61, "magnetic_order": "ferromagnetic", "kind_of_order_is_decided_in_this_method": true, "net_moment_μB_per_formula_unit": 2.0, "formation_energy_with_spin_orbit_eV_per_atom": -2.271, "band_gap_with_spin_orbit_eV": 1.3, "dimensions_of_bonding": 3, "is_polar": false, "nearest_neighbours_Å": {"Pu–O": 1.71, "Pu–Cl": 2.73}, "neighbours": {"Pu": "3 O (1 at 1.71, 1 at 1.77 and 1 at 2.62 Å, the nearest two 178° apart) and 4 Cl (2 at 2.73 and 2 at 2.74 Å) [distorted PuO₃Cl₄ pentagonal bipyramid]", "Cl": "2 Pu at 2.73 and 2.74 Å (107° apart)", "O1": "1 Pu at 1.71 Å", "O2": "2 Pu at 1.77 and 2.62 Å (175° apart)"}, "lowest_mixture_of_other_formulas": [{"formula": "PuO2", "space_group": "Fm-3m", "share_of_atoms": 0.6, "formation_energy_eV_per_atom": -3.581, "structure_is_from": "the Materials Project"}, {"formula": "Cl2", "space_group": "Cmce", "share_of_atoms": 0.4, "formation_energy_eV_per_atom": -0.108, "structure_is_from": "the Materials Project"}], "energy_above_that_mixture_meV_per_atom": -27}, "notes_on_the_results": {"notes": ["Through its 4 Cl and 3 O, Pu shares edges with 2 Pu, and corners with 2 Pu.", "The band gap is indirect, from a point near k = (0.4, 0, 0) to Γ. Both edges of the gap belong to the majority spin. The least direct gap within one spin lies at a point near k = (0.4, 0, 0). r²SCAN puts the filled 5f levels of plutonium too high and the empty ones too low, so the real gap may be much wider than r²SCAN's, as it was by 1.5 to 2 eV in our tests of three dioxides. Here k is in the reciprocal axes of the conventional cell."]}, "run_times": {"relaxation_and_ground_state": ["The learned potential PET-OMat, first guess at the structure, which DFT may not use (20 atoms): 12 s on 4 vCPUs (AMD EPYC).", "r²SCAN single point, 8 runs (20 atoms): from 43 s (24 k-points, light settings) to 2.6 min (24 k-points, spin-polarised) on 4 vCPUs (Intel Xeon), summing to 12 min.", "r²SCAN single point, 23 runs (spin-polarised): from 19 s (40 atoms, 16 k-points, light settings) to 5.7 min (40 atoms, 60 k-points) on 16 vCPUs, summing to 35 min.", "r²SCAN relaxation (20 atoms, 24 k-points, spin-polarised, 11 steps): 4.0 min on 16 vCPUs (Intel Xeon).", "r²SCAN single point with band energies, 3 runs (20 atoms, spin-polarised): from 61 s (16 k-points, bands at 16 k-points) to 93 s (120 k-points, bands at 37 k-points) on 16 vCPUs (Intel Xeon), summing to 4.0 min.", "r²SCAN+SOC single point with band energies (20 atoms, 16 k-points, bands at 16 k-points): 5.0 min on 16 vCPUs (Intel Xeon).", "Together these used 14 vCPU-hours."]}}